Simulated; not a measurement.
{"formula": "SrZnIrO5", "space_group": "C2/c", "property": "band gap and magnetic moments under pressure", "method": {"name": "r²SCAN, from cells of slightly less and more volume with the shape and atoms relaxed, at 0 K", "program": "dft", "known_error": "In our tests of r²SCAN on nine mostly stiff crystals without moments, the gap's dE/d ln V was on average 1.0 eV from the measured one and its dE/dP 7 meV per GPa, though a soft crystal's error per GPa can be many times that, and those tests say nothing of a magnet's slopes."}, "notes": ["The slopes leave out spin–orbit coupling, which can change them.", "The remaining notes are on the crystal's structure and ground state.", "With spin–orbit coupling a gap in r²SCAN is usually too narrow, so it needn't be nearer the real one than the gap without.", "The magnetic orders were compared without spin–orbit coupling, which is strong on Ir, and can change which is lowest.", "r²SCAN can choose the wrong magnetic order, or give one to a crystal that really has none."], "caution": "Some of these results are doubtful; see the notes after them.", "structure": {"cell": {"a": 6.605, "b": 9.383, "c": 7.229, "beta": 111.18}, "sites": [["Sr", "4e", 0, 0.3392, 0.25], ["Zn", "4e", 0, 0.6876, 0.25], ["Ir", "4a", 0, 0, 0], ["O", "4e", 0, 0.069, 0.25], ["O", "8f", 0.1, 0.1883, 0.5923], ["O", "8f", 0.2021, 0.4419, 0.9364]], "relaxed_in": "r²SCAN", "starting_structure": "a calculated one from the Alexandria database"}, "values": {"gap_slope_with_pressure_meV_per_GPa": null, "gap_slope_with_log_volume_eV": null, "least_direct_gap_slope_with_log_volume_eV": null, "log_moment_slope_with_log_volume": 0.55, "hydrostatic_bulk_modulus_GPa": 81.8}, "ground_state": {"method": "r²SCAN", "program": "dft", "energy_above_hull_meV_per_atom": 29, "band_gap_eV": 0.44, "band_gap_with_spin_orbit_eV": 0.27, "magnetic_order": "antiferromagnetic"}, "notes_on_the_results": {"notes": ["With 2% less and more volume (steps of 0.02 in ln V), and the shape and atoms relaxed, in the same magnetic order, the pressure changes by +1.73 and −1.54 GPa, which is a bulk modulus of 81.8 GPa. Each 1% of volume changes a by 0.76%, b by 0.18% and c by 0.41%, and the angles too.", "The r²SCAN gap changes by −3 meV when squeezed and by −35 meV when stretched. Those make no single slope. The squeezed side alone gives a dE/d ln V of 0.15 eV and the stretched side −1.75, and neither counts as a result.", "The least direct gap changes by −6 meV when squeezed and by −17 meV when stretched. Those make no single slope. The squeezed side alone gives a dE/d ln V of 0.29 eV and the stretched side −0.83, and neither counts as a result.", "The integral of the spin density's size, which is 0.31 μB per atom, changes by −1.06% when squeezed and by +1.13% when stretched, so d ln m/d ln V is 0.55.", "In this method a strain lowers the structure's energy, so it is mechanically unstable, and these results are for it with its symmetry kept.", "The remaining notes are on the crystal's structure and ground state.", "The ground state's band edges weren't searched for again with spin–orbit coupling, so its gap with that may be too wide.", "Without a U, the gap in r²SCAN of a compound with moments on an open d shell can be several times too narrow."]}, "run_times": {"this_property": ["r²SCAN relaxation in a fixed cell, 7 runs (32 atoms, 90 k-points, spin-polarised): from 30 s (1 step) to 62 s (5 steps) on 16 vCPUs (AMD EPYC), summing to 5.3 min.", "r²SCAN single point with band energies, 3 runs (32 atoms, 90 k-points, bands at 36 k-points, spin-polarised): 29 to 34 s each on 16 vCPUs (AMD EPYC), summing to 93 s.", "Together these used 1.8 vCPU-hours."]}}